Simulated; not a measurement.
{"formula": "Fe7Co", "space_group": "C2/m", "property": "magnetic ground state among collinear orders", "method": {"name": "r²SCAN", "program": "dft", "known_error": "On metals of V to Ni other than oxides and halides in our tests, it told rightly whether a magnet has a net moment or is an antiferromagnet in 82 of 96, made strong magnets' net moments 14% too large on average, and gave moments to 13 of 22 that have no magnetic order. Its competing phases and elements may have used one too. Put on one zero, their energies agreed within 0.13 meV per atom in nine of ten, but about one magnetic run in fifty ended in another state."}, "notes": ["The moments are spins alone, and a site's is that within a sphere whose radius is about 0.4 of its atom's shortest bond.", "A label such as Fe1 counts that element's sites, in the structure's order.", "Moments that are too large can reverse the polarisation's sign, as they do in iron.", "r²SCAN puts the magnetic metals Cr, Fe and Co too low in energy beside many of their compounds, so one that has been made can seem unstable, most of all where that element is among its competing phases.", "In our tests r²SCAN made most magnetic metals' net moments too large, a few by over half. A weak moment can be several times too large, and even a large one may not be real."], "caution": "Some of these results are doubtful; see the notes after them.", "structure": {"cell": {"a": 8.582, "b": 4.017, "c": 5.716, "beta": 109.66}, "sites": [["Fe", "2a", 0, 0, 0], ["Fe", "4i", 0.2452, 0, 0.3746], ["Fe", "4i", 0.2484, 0, 0.8719], ["Fe", "4i", 0.5008, 0, 0.7469], ["Co", "2c", 0, 0, 0.5]], "relaxed_in": "r²SCAN", "starting_structure": "a calculated one from the Alexandria database"}, "values": {"magnetic_order": "ferromagnetic", "kind_of_order_is_decided_in_this_method": true, "net_moment_μB_per_formula_unit": 20.32, "magnetisation_T": 2.55, "site_moments_μB": {"Fe1": 2.71, "Fe2": 2.75, "Fe3": 2.82, "Fe4": 2.86, "Co": 1.93}, "spin_polarisation_at_fermi_level_percent": -60, "list_of_orders": [{"order": "parallel spins", "energy_meV_per_magnetic_atom": 0}, {"order": "spins opposed in none of the Co–Fe2 pairs at 2.44 Å, half of the Fe1–Fe2 pairs at 2.44 Å, none of the Fe2–Fe2 pairs at 2.45 Å and half of the Fe1–Fe4 pairs at 4.03 Å", "energy_meV_per_magnetic_atom": 175}, {"order": "spins opposed in none of the Co–Fe2 pairs at 2.44 Å, all of the Fe1–Fe2 pairs at 2.44 Å, none of the Fe2–Fe2 pairs at 2.45 Å and all of the Fe1–Fe4 pairs at 4.03 Å", "energy_meV_per_magnetic_atom": 177}, {"order": "Co opposed to Fe (spins opposed in all of the Co–Fe2 pairs at 2.44 Å, none of the Fe1–Fe2 pairs at 2.44 Å, none of the Fe2–Fe2 pairs at 2.45 Å and none of the Fe1–Fe4 pairs at 4.03 Å) (1.0 μB on Co)", "energy_meV_per_magnetic_atom": 208}]}, "ground_state": {"method": "r²SCAN", "program": "dft", "energy_above_hull_meV_per_atom": 5}, "notes_on_the_results": {"notes": ["By their coarse meshes of k-points, the list's energies can be several meV off.", "The polarisation is averaged over about 0.1 eV, and is negative since it favours the minority spin.", "This is the lowest state found from 44 collinear starts. The list's distances and energies, per Fe or Co atom, are from rougher runs with fewer k-points, on the structure relaxed from parallel spins. With the two compared states relaxed and with the full k-points, the best other state lies 168 meV per Fe or Co atom higher. The list leaves out further states, from +198 up."]}}